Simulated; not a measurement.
{"formula": "CaTe2O5", "space_group": "P2_1/c", "property": "relaxed structure and ground state", "method": {"name": "revPBE+D3", "program": "dft", "in_general": "The crystal is relaxed with density functional theory in a plane-wave PAW code, using revPBE+D3, with spin. That is revPBE, a GGA functional, with the D3(BJ) correction for dispersion forces. DFT starts from a learned potential's guess (PET-MAD or PET-OMat) where that lies near the starting structure, and from the starting structure too where the guess goes far. A few collinear magnetic orders are tried wherever a moment survives, and the relaxation keeps the starting symmetry unless such an order lowers it. All this is at 0 K, for perfectly ordered crystals, without zero-point energy, spin–orbit coupling or a Hubbard U."}, "structure": {"cell": {"a": 9.39, "b": 5.657, "c": 11.122, "beta": 115.64}, "sites": [["Ca", "4e", 0.0184, 0.2002, 0.14], ["Te", "4e", 0.2696, 0.6755, 0.227], ["Te", "4e", 0.3507, 0.1523, 0.4917], ["O", "4e", 0.1143, 0.6532, 0.5891], ["O", "4e", 0.1541, 0.4971, 0.2992], ["O", "4e", 0.1985, 0.5235, 0.8489], ["O", "4e", 0.2322, 0.1065, 0.607], ["O", "4e", 0.4803, 0.6103, 0.0945]], "relaxed_in": "revPBE+D3", "starting_structure": "a measured one from the Crystallography Open Database", "before_relaxation": {"space_group": "P2_1/c", "cell": {"a": 9.382, "b": 5.709, "c": 11.132, "beta": 115.11}, "sites": [["Ca", "4e", 0.0191, 0.2031, 0.139], ["Te", "4e", 0.264, 0.678, 0.2205], ["Te", "4e", 0.3491, 0.1447, 0.4904], ["O", "4e", 0.1183, 0.6442, 0.5884], ["O", "4e", 0.1455, 0.5105, 0.2882], ["O", "4e", 0.203, 0.5176, 0.8467], ["O", "4e", 0.2264, 0.0903, 0.5982], ["O", "4e", 0.4774, 0.6062, 0.0903]]}}, "values": {"volume_Å3_per_atom": 16.64, "density_g_per_cm3": 4.68, "formation_energy_eV_per_atom": -1.601, "band_gap_eV": 3.27, "least_direct_gap_eV": 3.34, "magnetic_order": "none"}, "measured": ["Measured at an unlisted temperature: a = 9.382 Å, b = 5.709 Å, c = 11.132 Å and β = 115.11° (Weil and Stöger, Acta Crystallographica C, 2008; COD 2016767). The relaxed volume is 1.4% smaller. In the measured cell, the relaxed fractional coordinates put every atom within 0.14 Å of its measured place."], "notes_on_the_results": {"notes": ["Relaxed CaTe₂O₅: space group P2_1/c, 32 atoms in the primitive cell, 16.64 Å³ per atom, 4.68 g/cm³", "Neighbours: Ca has 7 O at 2.31 to 2.61 Å. Te1 has 4 O (3 at 1.87 to 2.01 and 1 at 2.44 Å) [TeO₃ trigonal pyramid]. Te2 has 4 O at 1.89 to 2.19 Å. O1 and O2 have 1 Te at 1.87 to 1.90 Å and 2 Ca at 2.31 to 2.37 Å. O3 has 2 Te at 1.89 and 2.44 Å and 2 Ca at 2.54 and 2.61 Å. O4 has 2 Te at 2.01 and 2.05 Å (122° apart) and 1 Ca at 2.45 Å. O5 has 2 Te at 1.95 and 2.19 Å (102° apart). The shortest Ca–Ca distance is 3.74 Å.", "Formation energy: −1.601 eV per atom, from fcc Ca (space group Fm-3m), trigonal Te (space group P3_121) and O₂ molecules.", "Magnetism: no moments survive from a start with parallel spins.", "Band gap (revPBE+D3): 3.27 eV, indirect, from a point near k = (0.5, 0.27, 0) to Γ. The least direct gap is 3.34 eV, at Γ. Here k is in the reciprocal axes of the conventional cell."]}, "run_times": {"this_calculation": ["The learned potential PET-MAD, first guess at the structure, which DFT may not use (32 atoms): 17 s on 4 vCPUs (AMD EPYC).", "revPBE+D3 single point (32 atoms, 16 k-points, spin-polarised): 39 s on 4 vCPUs (Intel Xeon).", "revPBE+D3 single point (32 atoms, 96 k-points): 12 s on 16 vCPUs (AMD EPYC).", "revPBE+D3 relaxation (32 atoms, 16 k-points, 9 steps): 32 s on 16 vCPUs (Intel Xeon).", "revPBE+D3 single point with band energies (32 atoms, 24 k-points, bands at 56 k-points): 15 s on 16 vCPUs (AMD EPYC).", "revPBE+D3 single point with band energies (32 atoms, 24 k-points, bands at 13 k-points): 19 s on 4 vCPUs (Intel Xeon).", "s-dftd3, D3 dispersion energies at several volumes (32 atoms): 1 s on 4 vCPUs (AMD EPYC).", "Together these used 21 vCPU-minutes."]}}